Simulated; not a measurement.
{"formula": "ZrTa3Ni2", "space_group": "Fmm2", "property": "orbital make-up of the electronic states", "method": {"name": "r²SCAN, with Löwdin's projections of the states", "program": "our DFT code", "known_error": "In our tests on 61 crystals, our DFT code and VASP agreed within 0.05 eV on a centre and 1 point on a share nine times in ten, but another choice of orbitals often changes a share by 10 to 60% of itself, and typically moves a centre by 0.1 eV, or by 0.3 for an early metal's d and 0.7 for a metal's p."}, "notes": ["Our DFT code projects the states on free atoms' orbitals, made orthogonal by Löwdin's method, and our own script averages over energy, so counts and shares are approximate.", "A shell's centre is the mean energy of the middle 80% of its filled states, over all its element's atoms, and its marks are the means around their 10% and 90% points. Its count includes its share of the bonds, so a formally empty shell has one too.", "Energies are from the Fermi level, and states are counted down to −12 eV, or −17 for Zr 4d and Ta 5d. A shell may have gaps between its marks, so its centre is a mean and needn't be a level. Weight in a distant band can pull a mark far out, and the centre too.", "Densities of states are of both spins, and are converged to about 5%, except beside narrow peaks and in dips. Those at the Fermi level are averaged over about 0.1 eV, so beside a steep edge they take in its tail.", "The rest of the states lies in shells that aren't named, such as most elements' outer s, or in no orbital, as between the atoms. Most metals' empty p shells aren't projected on, so their neighbours' counts and shares take in part of that weight.", "These states are calculated without spin–orbit coupling, which would split Ta 5d."], "values": {"filled_shells": {"Zr 4d": {"electrons_per_atom": 3.2, "centre_eV": -2.17, "lower_mark_eV": -4.6, "upper_mark_eV": -0.4}, "Ta 5d": {"electrons_per_atom": 4.0, "centre_eV": -2.06, "lower_mark_eV": -4.3, "upper_mark_eV": -0.4}, "Ni 3d": {"electrons_per_atom": 8.7, "centre_eV": -2.74, "lower_mark_eV": -4.0, "upper_mark_eV": -1.4}}, "states_at_the_fermi_level_per_eV_per_atom": 0.99, "mean_states_per_eV_per_atom_in_ranges_from_the_fermi_level": {"−1.5 to 0 eV": 1.09, "−0.3 to 0 eV": 0.85, "0 to 0.3 eV": 0.97, "0 to 1.5 eV": 0.85}, "shares_at_the_fermi_level_percent": {"Ta 5d": 53, "Zr 4d": 15, "Ni 3d": 14, "the rest": 18}, "states_at_the_fermi_level_per_eV_per_atom_of_its_element": {"Zr 4d": 0.91, "Ta 5d": 1.04, "Ni 3d": 0.42}}, "structure": {"cell": {"a": 4.913, "b": 8.898, "c": 8.802}, "sites": [["Zr", "4a", 0, 0, 0], ["Ta", "4a", 0, 0, 0.3185], ["Ta", "8c", 0, 0.1599, 0.6588], ["Ni", "8b", 0.25, 0.25, 0.4069]], "relaxed_in": "r²SCAN", "starting_structure": "a calculated one from the Open Quantum Materials Database"}, "ground_state": {"method": "r²SCAN", "program": "our DFT code", "energy_above_hull_meV_per_atom": 56, "magnetic_order": "none"}, "notes_on_the_results": {"notes": ["Within 1.5 eV of the Fermi level the density of states, per eV and atom and averaged over about 0.1 eV, is highest (1.39) at −1.05 eV. Within 1.5 eV of the Fermi level it is lowest (0.64) at the upper end of that range."]}, "run_times": {"this_property": ["Our DFT code, r²SCAN single point with density of states (6 atoms, 9×9×9 k-mesh, 17×17×17 k-mesh for the density of states): 38 s on 16 vCPUs (AMD EPYC)."]}}